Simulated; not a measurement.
{"formula": "Mg2SiO4", "space_group": "Imma", "property": "point defect", "of": {"defect": "interstitial H"}, "method": {"name": "r²SCAN supercell at one k-point, searched from several starting structures in PBEsol, corrected for its size, and set against HSE06's band edges", "program": "VASP 6.6.1, with our DFT code for the band edges and the permittivity, and pydefect 0.10.1 for the correction", "known_error": "Hydrogen's levels were 0.07 eV from measured ones on average in eight semiconductors, though in wide gaps it came out deep where a shallow state is also seen; formation energies were 0.5 eV off for Schottky and Frenkel pairs, nearly all in halides, and a like calculation of neutral oxygen vacancies was 0.8 eV off."}, "notes": ["Charges from +1 to −1 were calculated, in a supercell of 112 atoms whose images lie 10.0 Å apart. There, at one mean-value k-point, away from Γ, VASP relaxed eleven defect structures with PBEsol, and then, with r²SCAN, the best at each charge that the defect held. A relaxation stops, often at its first step in the second functional, once it is predicted to gain under 4 meV more in the first or 8 meV in the second, and that gain is counted. One that runs out of steps may have up to 50 meV left. The size correction (after Kumagai and Oba) uses a static permittivity of 7.4 to 7.9 by axis.", "Only its likeliest places were calculated, so a lower one may have been missed. Only the nearest neighbours are listed, so longer bonds may be left out. HSE06 often makes so wide a gap too narrow, by a few tenths of an eV or, in the widest, by over 2 eV, so levels may lie further from one edge or both than is given, and one just inside the true gap may be missed. The edges' error also passes into the formation energies of charged states, and of those with a shallow or localised carrier.", "The remaining notes are on the crystal's structure and ground state.", "The measured crystal that matches it was made under high pressure, and may be only metastable at normal pressure.", "A real form can lie above another if it is made at high pressure or temperature. DFT can also misrank two forms, as r²SCAN puts rutile above anatase, and hcp Co above bcc.", "The gap in r²SCAN is typically 20 to 30% too narrow, by our tests."], "caution": "Some of these results are doubtful; see the notes after them.", "values": {"host_band_gap_eV": 6.63, "stable_charges": [1, -1], "transition_levels": [{"charges": "+1/-1", "above_valence_band_eV": 4.62, "below_conduction_band_eV": 2.01}], "formation_energy_with_fermi_level_at_valence_band_top_eV": {"+1": -2.08, "-1": 7.15}, "formation_energy_with_fermi_level_in_mid_gap_eV": 1.23, "growth_for_these_energies": {"favours_the_defect": "most", "chemical_potentials_from_elements_at_0_K_eV": {"H": -0.71}, "in_equilibrium_with": ["H₂ gas at 1000 K and 1 bar"]}}, "structure": {"cell": {"a": 5.7, "b": 11.439, "c": 8.248}, "sites": [["Mg", "4a", 0, 0, 0], ["Mg", "4e", 0, 0.25, 0.0289], ["Mg", "8g", 0.25, 0.6275, 0.25], ["Si", "8h", 0, 0.1198, 0.3831], ["O", "4e", 0, 0.25, 0.2828], ["O", "4e", 0, 0.25, 0.7826], ["O", "8h", 0, 0.0098, 0.2553], ["O", "16j", 0.239, 0.1227, 0.4926]], "relaxed_in": "r²SCAN", "starting_structure": "a measured one from the Crystallography Open Database"}, "ground_state": {"method": "r²SCAN", "program": "our DFT code", "energy_above_hull_meV_per_atom": 38, "magnetic_order": "none"}, "notes_on_the_results": {"notes": ["Aligned by the mean electrostatic potential, HSE06's valence-band top lies 0.90 eV below r²SCAN's, and its conduction-band bottom 0.18 eV above r²SCAN's, whose gap is 5.56 eV with the supercell's settings. Unless it is said below, a deep level stays put while those edges move, so its depth changes by that edge's shift.", "The level (+1/−1) takes more than one electron at once (negative U), and there the charge 0 lies 1.63 eV higher with its electron self-trapped (and its self-interaction taken out).", "At a charge of +1, it has 1 O at 0.99 Å. At a charge of −1, it has 2 Si at 1.51 Å.", "These further numbers aren't settled. The distortion that traps the electron costs 2.37 eV, so that its light would peak at 3.88 eV.", "With the Fermi level at the valence-band top, the formation energy is 4.17 eV at a charge of 0. By these runs that charge is never stable.", "H₂ is taken as no richer than at 1000 K and 1 bar, and all else is at 0 K. Steam and hydrogen's other gaseous compounds are counted only as solids at 0 K, so in a crystal that hydrogen reduces easily the true formation energy is higher. With the Fermi level less than 2.08 eV above the valence-band top its energy is below zero, so it would form until it had pushed the Fermi level back.", "The remaining notes are on the crystal's structure and ground state.", "The crystal lies 38 meV per atom above another structure of this formula, a measured one (COD 9014297) in space group Pnma."]}, "run_times": {"this_property": ["Our DFT code, r²SCAN single point (28 atoms, 32 k-points): 9 s on 4 vCPUs (Intel Xeon 6975P-C).", "Our DFT code, HSE06 single point (28 atoms, 32 k-points): 71 s on 16 vCPUs (AMD EPYC).", "Our DFT code, r²SCAN single point with band energies (28 atoms, 75 k-points, bands at 4 k-points): 12 s on 4 vCPUs (Intel Xeon 6975P-C).", "Our DFT code, r²SCAN DFPT Γ-point phonons, permittivity and Born charges with their ground state (28 atoms, 32 k-points, further k-points of its own for the field's response): 82 s on 4 vCPUs (AMD EPYC 9R05).", "pydefect, finite-size charge corrections, 14 runs: 2 to 5 s each on 4 vCPUs (Intel Xeon), summing to 31 s.", "Its runs, timed or not, include those on the perfect crystal, and any on an element, but not those behind its hull of competing phases."]}}